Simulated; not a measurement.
{"formula": "SrPdPtGe2", "space_group": "P4/nmm", "property": "optical response and colour of a metal", "method": {"name": "r²SCAN", "program": "dft", "known_error": "In our tests on 21 metals, its reflectance near 633 nm missed the measured one by 4 percentage points in the median, but by 19 to 28 in copper, TiN and AuAl₂, and in an earlier test by 38 in VN."}, "notes": ["The spectrum is that of independent particles, without local fields or spin–orbit coupling. The free electrons' damping isn't calculated, but taken as 0.1 eV. The transitions between bands are smeared by 0.1 eV, and their lifetimes, which would smooth peaks and dips, are left out.", "A reflectance is a flat surface's at normal incidence, and the colour is that of its mirror reflection in daylight. They and ε are means over polarisations. The film is free-standing and has that mean ε, and the sunlight is AM1.5G. The sphere is far smaller than the wavelength, and a value for a range is a mean over photon energy.", "The lowest plasmon is taken as the first energy at which ε₁ rises through zero with an ε₂ under 2, or under 5 if that zero is sharp. The strongest peak of energy loss can lie far higher. Over 8 eV ε₁ often grazes zero, so the plasmon can be many eV wide, and another zero could have counted. Its energy hasn't been tested against measurement."], "structure": {"origin_choice": 2, "cell": {"a": 4.448, "c": 9.952}, "sites": [["Sr", "2c", 0.25, 0.25, 0.2531], ["Pd", "2a", 0.75, 0.25, 0], ["Pt", "2c", 0.25, 0.25, 0.6227], ["Ge", "2b", 0.75, 0.25, 0.5], ["Ge", "2c", 0.25, 0.25, 0.8763]], "relaxed_in": "r²SCAN", "starting_structure": "a guess, made by putting other elements into another crystal's structure, and relaxing or resizing it with learned potentials"}, "values": {"unscreened_plasma_energy_of_free_electrons_eV": 4.67, "least_unscreened_plasma_energy_over_polarisations_eV": 2.98, "polarisation_of_plasmon_and_onset": "across c", "lowest_plasmon_eV": 13.1, "interband_onset_eV": null, "reflectance_percent": {"450 nm": 47, "550 nm": 64, "633 nm": 71, "650 nm": 71}, "permittivity_at_633_nm": {"ε1": -13, "ε2": 13}, "interband_ε2": {"0.5 eV": 43, "0.75 eV": 53, "1 eV": 48, "1.25 eV": 27, "1.5 eV": 23, "2 eV": 11, "3 eV": 5.4, "5 eV": 5.8}, "plasmonic_quality_−ε1/ε2_at_633_nm": 1.0, "colour_CIELAB": {"L*": 84, "a*": 0, "b*": 16, "C*": 16}, "sunlight_absorbed_by_an_opaque_piece_percent": 34, "daylight_through_a_10_nm_film_percent": 40, "width_of_hyperbolic_range_eV": 0.0, "absorption_of_a_small_sphere_in_water_um2_per_um3": {"400 to 700 nm": 32, "700 to 1350 nm": 4.4}, "mean_interband_ε2_from_800_to_2500_nm": 40}, "ground_state": {"method": "r²SCAN", "program": "dft", "energy_above_hull_meV_per_atom": 0, "magnetic_order": "none"}, "notes_on_the_results": {"notes": ["The free electrons' plasma energy is 4.67 eV (5.3 across c and 3.0 along c). The plasmon is given for light polarised across c, where the crystal conducts best. That polarisation's ε₁ first rises through zero at 3.06 eV, but with an ε₂ of 6.4 that is too damped to count as a plasmon. The lowest zero that is sharp, or has little loss, is the plasmon at 13.10 eV.", "Up to 8 eV, the mean ε₂ of the transitions between bands has local peaks of 60 at 0.8 eV and 6.5 at 5.8 eV. For light polarised across c, the ε₂ of the transitions between bands is already over 1 at 0.3 eV, the lowest energy that is looked at, so no onset is given. A clear window, in which it stays under 1 just above the plasmon, is looked for only where the plasmon lies under 5 eV.", "At 633 nm, depending on the polarisation, it reflects 70% across c and 73% along c, a contrast of 3 points.", "Between 0.5 and 5 eV, a small sphere of it in water absorbs with its most prominent peak at 2.96 eV, where its cross-section for each volume is 54 μm² per μm³ and ε is −3.1 + 3.8i for the polarisation that absorbs most. The sphere's plasmon needs ε₁ near −3.5 and a small ε₂.", "From 6.60 eV to 7.43 eV, ε₁ is negative for one polarisation and positive for another, and that is the widest of several such stretches. But to count as hyperbolic it has to be larger in size than ε₂ in both, and no such range is 0.05 eV wide. Within that stretch it comes nearest at 7.11 eV, where ε is −0.60 + 5.7i across c and 0.53 + 4.9i along c."]}, "run_times": {"this_property": ["r²SCAN single point with independent-particle optics (10 atoms, 294 k-points, 147-point k-mesh for the optics, 165 bands, k·p interpolation between the k-points): 1.8 min on 4 vCPUs (AMD EPYC)."]}}